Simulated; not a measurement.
{"formula": "ZnTe", "space_group": "P4_2/mnm", "property": "spin–orbit splittings at the band edges", "method": {"name": "r²SCAN with spin–orbit coupling", "program": "dft", "known_error": "In our tests on 11 semiconductors with no atom heavier than tellurium, r²SCAN's split-off energies were typically 5% under the measured ones (in Carrier and Wei, arXiv:cond-mat/0403409), while its gaps are usually too narrow, and its spin splittings have had only one test against measurement (Sakano et al., arXiv:1205.3005)."}, "notes": ["The bands, and so the gap, were made self-consistent with spin–orbit coupling, with no atom moved.", "The crystal has an inversion, which with time reversal keeps every level twofold, so no band's spins are split.", "The remaining notes are on the crystal's structure and ground state.", "The gap in r²SCAN+rVV10 is typically 20 to 30% too narrow, by our tests.", "With spin–orbit coupling a gap in r²SCAN+rVV10 is usually too narrow, so it needn't be nearer the real one than the gap without."], "caution": "Some of these results are doubtful; see the notes after them.", "values": {"r²SCAN_gap_without_the_coupling_eV": 1.98, "r²SCAN_gap_with_the_coupling_eV": 1.71, "valence_top_at": "Γ", "conduction_bottom_at": "Γ", "valence_spin_splitting_meV": 0, "valence_spin_splitting_coefficient_α_eV_Å": 0, "conduction_spin_splitting_meV": 0, "conduction_spin_splitting_coefficient_α_eV_Å": 0}, "measured": ["Measured on ZnTe (F-43m): band gap 2.26 eV.", "Measured on ZnTe (zinc blende, F-43m): band gap 2.25 eV.", "Measured on ZnTe (F-43m): band gap 2.39 eV (2 K)."], "structure": {"cell": {"a": 7.39, "c": 4.333}, "sites": [["Zn", "4f", 0.1718, 0.1718, 0], ["Te", "4g", 0.1888, 0.8112, 0]], "relaxed_in": "r²SCAN+rVV10", "starting_structure": "a calculated one from the Alexandria database"}, "ground_state": {"method": "r²SCAN+rVV10", "program": "dft", "energy_above_hull_meV_per_atom": 67, "magnetic_order": "none"}, "notes_on_the_results": {"notes": ["Without the coupling, the valence edge at Γ has three levels within 87 meV. With it, the second pair of levels there lies 59 meV lower than the first, and the third 445 meV lower. The closest fit to one threefold level has a split-off energy of 409 meV. That doesn't count as a value, since without the coupling another level lies only 148 meV beyond them, and may be among those pairs.", "Without the coupling, the conduction edge isn't a threefold level that lies clear of the other bands, so it gets no split-off energy.", "The remaining notes are on the crystal's structure and ground state.", "The crystal lies 67 meV per atom above another structure of this formula, a measured one (COD 1540181) in space group F-43m."]}, "run_times": {"this_property": ["r²SCAN single point, 2 runs (8 atoms): 7 s (54 k-points) and 10 s (160 k-points) on 4 vCPUs (AMD EPYC).", "r²SCAN single point with band energies, 2 runs (8 atoms, 54 k-points): 6 s (bands at 3 k-points) and 13 s (bands at 46 k-points) on 4 vCPUs (AMD EPYC).", "r²SCAN+SOC single point with band energies (8 atoms, 54 k-points, with a search for the band edges over many further k-points): 10 s on 16 vCPUs (AMD EPYC).", "Together these used 5.1 vCPU-minutes."]}}